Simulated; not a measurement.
{"formula": "GdSbBr6", "space_group": "C2", "property": "magnetic ordering temperature, exchange couplings and magnons", "method": {"name": "r²SCAN+rVV10 fit to collinear orders' energies, with a classical Monte Carlo", "program": "The DFT code and UppASD 6.0.2", "known_error": "Our tests had too few crystals with such spins to give its error."}, "notes": ["These values belong to the calculated collinear order, which may well not be the real one, and another order would have others.", "The couplings are from the energies of collinear orders, with the relaxed crystal held. 16 runs were made, in cells of up to 32 atoms. The k-meshes have 12 to 24 points.", "The values leave out spin–orbit coupling.", "The remaining notes are on the crystal's structure and ground state.", "The gap of a halide in r²SCAN+rVV10 is typically 25 to 35% too narrow, by our tests.", "With spin–orbit coupling a gap in r²SCAN+rVV10 is usually too narrow, so it needn't be nearer the real one than the gap without.", "r²SCAN+rVV10 can choose the wrong magnetic order, or give one to a crystal that really has none."], "caution": "Some of these results are doubtful; see the notes after them.", "structure": {"cell": {"a": 7.097, "b": 12.269, "c": 6.752, "beta": 110.35}, "sites": [["Gd", "2a", 0, 0, 0], ["Sb", "2a", 0, 0.3328, 0], ["Br", "4c", 0.2366, 0.1672, 0.2562], ["Br", "4c", 0.2444, 0.3376, 0.7501], ["Br", "4c", 0.2471, 0.9944, 0.7495]], "relaxed_in": "r²SCAN+rVV10", "starting_structure": "a calculated one from the Open Quantum Materials Database"}, "values": {"curie_temperature_K": null}, "ground_state": {"method": "r²SCAN+rVV10", "program": "dft", "energy_above_hull_meV_per_atom": 23, "magnetic_order": "ferromagnetic", "kind_of_order_is_decided_in_this_method": false}, "notes_on_the_results": {"notes": ["They are fitted to E = −Σ J e·e over pairs of unit vectors, so a positive J favours parallel spins. There are 5 couplings, out to 8.9 Å, which take in those of longer bonds. The fit misses the energies by 0.00 meV per spin, where those energies span 0.06 meV per spin. The spins are Gd 7.0 μB, by the orders' net moments. One of the orders lies 0.06 meV per spin below the calculated order.", "No coupling reaches 0.01 meV, so its spins are as good as free, and there are no values.", "The remaining notes are on the crystal's structure and ground state.", "The magnetic order is undecided, since the lowest states are too close to rank with confidence."]}, "run_times": {"this_property": ["r²SCAN+rVV10 single point, 14 runs (spin-polarised): from 5 s (16 atoms, 24 k-points) to 51 s (32 atoms, 12 k-points) on 16 vCPUs, summing to 3.9 min.", "r²SCAN+rVV10 single point, 2 runs (16 atoms, 18 k-points, spin-polarised): 13 to 14 s each on 4 vCPUs (AMD EPYC).", "Together these used 63 vCPU-minutes."]}}